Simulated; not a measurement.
{"formula": "Rb2TaBr4Cl2", "space_group": "C2/m", "property": "refractive index and optical absorption", "method": {"name": "r²SCAN+rVV10 by independent particles, moved to HSE06's gap, without excitons, local fields, phonons or spin–orbit coupling", "program": "dft", "known_error": "We have no test on magnets, and in our tests on 54 other crystals with direct gaps over 1.2 eV, it missed the refractive index measured below the gap by 3% on average."}, "notes": ["Spin–orbit coupling, which is left out, may change the gap and this spectrum.", "The onsets share the error of HSE06's gap. In our one test on a magnet of a 4d or 5d metal HSE06's gap was about 2 eV wider than the measured one, and in 44 magnetic insulators of 3d metals it missed by 0.7 eV on average.", "The remaining notes are on the crystal's structure and ground state.", "Without a U, the gap in r²SCAN+rVV10 of a compound with moments on an open d shell can be several times too narrow.", "The magnetic orders were compared without spin–orbit coupling, which is strong on Ta, and can change which is lowest.", "r²SCAN+rVV10 can choose the wrong magnetic order, or give one to a crystal that really has none."], "caution": "Some of these results are doubtful; see the notes after them.", "values": {"refractive_index_at_long_wavelengths": 1.92, "electronic_permittivity": 3.7, "refractive_index_at_589_nm": 1.93, "refractive_index_at_589_nm_by_polarisation": {"at 3° from c": 1.85, "nearly perpendicular to the bc plane": 1.94, "at 3° from b": 2.01}, "birefringence_at_long_wavelengths": 0.02, "birefringence_at_589_nm": 0.16, "abbe_number": null, "onset_of_direct_absorption_at_1_per_μm_eV": 1.59, "onset_above_band_gap_eV": 0.05, "onset_of_direct_absorption_at_10_per_μm_eV": 2.69, "direct_absorption_at_589_nm_per_μm": 0.49, "efficiency_of_an_ideal_solar_cell_0.5_μm_thick_by_direct_absorption_percent": 14.4}, "structure": {"cell": {"a": 12.108, "b": 7.486, "c": 6.042, "beta": 94.01}, "sites": [["Rb", "4i", 0.3429, 0, 0.7276], ["Ta", "2a", 0, 0, 0], ["Br", "8j", 0.0973, 0.2481, 0.7838], ["Cl", "4i", 0.1497, 0, 0.2704]], "relaxed_in": "r²SCAN+rVV10", "starting_structure": "a calculated one from the Alexandria database"}, "ground_state": {"method": "r²SCAN+rVV10", "program": "dft", "energy_above_hull_meV_per_atom": 11, "magnetic_order": "antiferromagnetic"}, "notes_on_the_results": {"notes": ["Every transition is moved up by 0.91 eV, which makes the least direct gap 1.56 eV, as in HSE06. The band gap in HSE06 is 1.53 eV, and without phonons nothing is absorbed between the two.", "The transition across r²SCAN+rVV10's least direct gap is forbidden or nearly so: its Kane energy 2|p|²/m is under 0.01 eV. The first transition at that point whose mean Kane energy is 1 eV or more lies 2.98 eV higher.", "Some polarisation reaches 1 per μm at 1.58 eV, and each has done so by 2.64 eV. But they don't all reach it at once until 4.02 eV.", "Up to 9 eV, the mean ε₂, smoothed by 0.1 eV, has 5 peaks, of which the lowest in energy and the most prominent are 0.58 at 1.7 eV, 0.61 at 2.7 eV, 3.0 at 4.7 eV and 2.9 at 7.1 eV.", "Light of 589 nm lies above the direct gap, so the index there is the real part of a complex one, which we haven't tested and which can change fast with the wavelength. The mean index rises by 0.1724 from 656 to 486 nm, for an Abbe number of 5.4, which doesn't count, since the crystal absorbs at or near those wavelengths.", "Sunlight (AM1.5G) offers 27.8 mA/cm² above the band gap of 1.53 eV, of which a film 500 nm thick on a mirror, with no reflection at its front, absorbs 12.9. With only the radiative loss of a perfect absorber with that gap, a film's efficiency would be 14.4%. That is as uncertain as the absorption near the edge.", "The shift exceeds the gap that it corrects, so the strength of the absorption near the edge is uncertain. Where that absorption is strong, the index is uncertain too, even at long wavelengths. In a magnet one shift for all transitions is crude, and those within an ion's own shell, which colour many such crystals, are missing."]}, "run_times": {"this_property": ["HSE06 single point with band energies (18 atoms, 18 k-points, bands at 8 k-points, spin-polarised): 62 s on 32 vCPUs (Intel Xeon).", "r²SCAN+rVV10 single point with independent-particle optics (18 atoms, 108 k-points, 179 bands, k·p interpolation between the k-points, spin-polarised): 2.4 min on 16 vCPUs (Intel Xeon).", "r²SCAN+rVV10 single point with independent-particle optics (18 atoms, 108 k-points, 1 k-point for the optics, 39 empty bands, spin-polarised): 62 s on 16 vCPUs (AMD EPYC).", "Together these used 88 vCPU-minutes."]}}